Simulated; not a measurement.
{"formula": "Mg3CuAu4", "space_group": "P4/mmm", "property": "Mössbauer parameters", "of": {"nucleus": "197Au"}, "method": {"name": "r²SCAN", "program": "dft", "known_error": "Those of linear gold(I) were 11 to 38% too small, and those of square-planar gold(III) up to 1.9 mm/s off, most of all where the measured one is near zero."}, "notes": ["Spin–orbit coupling is left out, which can move the gradients at and beside Au. In our tests it moved some heavy elements' by next to nothing, and Bi's in Bi₂Se₃ by over half.", "The line was fitted to shifts from −1.47 to +2.45 mm/s, so one outside that range may be further off."], "values": {"sites": {"Au1": {"isomer_shift_mm_per_s": null, "quadrupole_splitting_mm_per_s": -0.01, "Vzz_1e21_V_per_m2": -0.054, "asymmetry": 0, "Vzz_axis": "along c"}, "Au2": {"isomer_shift_mm_per_s": null, "quadrupole_splitting_mm_per_s": -0.29, "Vzz_1e21_V_per_m2": -2.7, "asymmetry": 0, "Vzz_axis": "along c (towards a neighbouring Au)"}}}, "structure": {"cell": {"a": 3.242, "c": 12.693}, "sites": [["Mg", "1a", 0, 0, 0], ["Mg", "2g", 0, 0, 0.2621], ["Cu", "1b", 0, 0, 0.5], ["Au", "2h", 0.5, 0.5, 0.1311], ["Au", "2h", 0.5, 0.5, 0.3866]], "relaxed_in": "r²SCAN", "starting_structure": "a calculated one from the Alexandria database"}, "ground_state": {"method": "r²SCAN", "program": "dft", "energy_above_hull_meV_per_atom": 13, "magnetic_order": "none"}, "notes_on_the_results": {"notes": ["The parameters are for atoms at rest. Velocities are for the γ ray of 77.3 keV. The splitting has the sign of eQVzz, for the ground level's tabulated quadrupole moment Q of +547 mb (Stone, IAEA, INDC(NDS)-0833, 2021). A site's number counts its element's sites in the structure's order.", "At Au1 the isomer shift comes out as +4.26 mm/s.", "At Au2 the isomer shift comes out as +3.03 mm/s.", "By Löwdin's projections in the DFT code, Au1's d orbitals hold 9.83 electrons, and dxy + dx²−y² − (dxz + dyz)/2 − dz² is 0.00, with z along the axis of Vzz; Au2's d orbitals hold 9.81 electrons, and dxy + dx²−y² − (dxz + dyz)/2 − dz² is +0.01, with z along the axis of Vzz. These counts move charge from anions to cations, so they compare only between sites with like neighbours, and to about 0.03 electron. A positive imbalance makes Vzz more positive, but uneven p orbitals, which aren't counted, often outweigh it.", "The isomer shift is against a source in Pt, from the density at the nucleus by a straight line that is fitted to the measured shifts of 12 sites. It misses those by nearly a fifth of their range, so the shift isn't given as a value."]}, "run_times": {"this_property": ["r²SCAN single point with electric field gradients (8 atoms, 3,240 k-points): 82 s on 4 vCPUs (Intel Xeon).", "r²SCAN single point with electric field gradients on a coarser k-mesh as a check (8 atoms, 1,452 k-points): 29 s on 4 vCPUs (Intel Xeon).", "r²SCAN single point (8 atoms, 676 k-points): 21 s on 4 vCPUs (AMD EPYC).", "Together these used 8.8 vCPU-minutes."]}}